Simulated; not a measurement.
{"formula": "La4Ir2Ag", "space_group": "R-3m", "property": "orbital make-up of the electronic states", "method": {"name": "r²SCAN+rVV10, with Löwdin's projections of the states", "program": "our DFT code", "known_error": "In our tests on 61 crystals, our DFT code and VASP agreed within 0.05 eV on a centre and 1 point on a share nine times in ten, but another choice of orbitals often changes a share by 10 to 60% of itself, and typically moves a centre by 0.1 eV, or by 0.3 for an early metal's d and 0.7 for a metal's p."}, "notes": ["Our DFT code projects the states on free atoms' orbitals, made orthogonal by Löwdin's method, and our own script averages over energy, so counts and shares are approximate.", "A shell's centre is the mean energy of the middle 80% of its filled states, over all its element's atoms, and its marks are the means around their 10% and 90% points. Its count includes its share of the bonds, so a formally empty shell has one too.", "Energies are from the Fermi level, and states are counted down to −12 eV, or −17 for La 5d. A shell may have gaps between its marks, so its centre is a mean and needn't be a level. Weight in a distant band can pull a mark far out, and the centre too.", "Densities of states are of both spins, and are converged to about 5%, except beside narrow peaks and in dips. Those at the Fermi level are averaged over about 0.1 eV, so beside a steep edge they take in its tail.", "The rest of the states lies in shells that aren't named, such as most elements' outer s, or in no orbital, as between the atoms. Most metals' empty p shells aren't projected on, so their neighbours' counts and shares take in part of that weight.", "The d shell of La is wide enough to take in part of the neighbours' states, so its weight in the filled states and at the Fermi level can be too high.", "The f shell of La is empty in the free atom, so its count is mixed in from other states, and its weight in the filled states and at the Fermi level depends much on the projection.", "These states are calculated without spin–orbit coupling, which would split Ir 5d."], "caution": "The crystal's structure or ground state is in some doubt; see the notes after the results.", "structure": {"cell": {"a": 4.232, "c": 41.587}, "sites": [["La", "6c", 0, 0, 0.1236], ["La", "6c", 0, 0, 0.2825], ["Ir", "6c", 0, 0, 0.4217], ["Ag", "3a", 0, 0, 0]], "relaxed_in": "r²SCAN+rVV10", "starting_structure": "a calculated one from the Alexandria database"}, "values": {"filled_shells": {"La 5d": {"electrons_per_atom": 2.1, "centre_eV": -2.3, "lower_mark_eV": -3.7, "upper_mark_eV": -0.4}, "La 4f": {"electrons_per_atom": 0.2, "centre_eV": -2.33, "lower_mark_eV": -3.4, "upper_mark_eV": -0.4}, "Ir 5d": {"electrons_per_atom": 8.0, "centre_eV": -2.76, "lower_mark_eV": -3.4, "upper_mark_eV": -2.2}, "Ag 4d": {"electrons_per_atom": 9.8, "centre_eV": -5.26, "lower_mark_eV": -5.4, "upper_mark_eV": -5.1}}, "states_at_the_fermi_level_per_eV_per_atom": 0.73, "mean_states_per_eV_per_atom_in_ranges_from_the_fermi_level": {"−1.5 to 0 eV": 0.46, "−0.3 to 0 eV": 0.52, "0 to 0.3 eV": 0.7, "0 to 1.5 eV": 1.22}, "shares_at_the_fermi_level_percent": {"La 5d": 61, "La 4f": 5, "Ir 5d": 5, "the rest": 28}, "states_at_the_fermi_level_per_eV_per_atom_of_its_element": {"La 5d": 0.78, "La 4f": 0.068, "Ir 5d": 0.12, "Ag 4d": 0.021}}, "ground_state": {"method": "r²SCAN+rVV10", "program": "our DFT code", "energy_above_hull_meV_per_atom": 67, "magnetic_order": "none"}, "notes_on_the_results": {"notes": ["Within 1.5 eV of the Fermi level the density of states, per eV and atom and averaged over about 0.1 eV, is highest (1.98) at +0.85 eV. It stays above half of that from +0.63 to +1.28 eV. Within 1.5 eV of the Fermi level it is lowest (0.15) at the lower end of that range.", "The remaining notes are on the crystal's structure and ground state.", "Another structure of this formula, one built by analogy with a form of La₄Ir₂Tl, in space group Pnma, lies 57 meV per atom below the crystal."]}, "run_times": {"this_property": ["Our DFT code, r²SCAN+rVV10 single point with density of states (7 atoms, 10×10×10 k-mesh, 18×18×18 k-mesh for the density of states): 86 s on 16 vCPUs (Intel Xeon)."]}}